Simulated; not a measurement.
{"formula": "C17H13F4NO", "space_group": "P-1", "property": "relaxed structure and formation energy", "method": {"name": "r²SCAN+rVV10", "program": "dft", "known_error": "On molecular and organic crystals with hydrogen in our tests, none with a Hubbard U, it put 14 formation energies 0.1 eV per atom below their measured enthalpies, and made volumes 5% too small, on average. Its competing phases and elements may have used any of our builds. Put on one zero, their energies agreed within 0.13 meV per atom in nine of ten, but about one magnetic run in fifty ended in another state."}, "notes": ["The hull is built from a list of measured and predicted phases of these elements, in the same method. Most of those were relaxed by a learned potential and then loosely by DFT, which in a few left the potential's cell as it was.", "The formation energy leaves out zero-point energy, which matters with so much hydrogen.", "The cohesive energy is relative to free atoms, and not to free molecules.", "An organic compound can lie far above the hull and still keep, since its bonds change only over high barriers.", "The groups are judged by their atoms' distances, and leave out bonds to metals.", "A label such as C1 counts that element's sites, in the structure's order.", "The formation energy is relative to graphite, H₂ molecules, O₂ molecules, N₂ molecules and F₂ molecules.", "Our list of phases has no other structure of this formula, so none was compared.", "In a crystal of molecules, the gap in r²SCAN+rVV10 was typically 35 to 45% narrower than by G₀W₀ in our tests."], "values": {"formation_energy_eV_per_atom": -0.331, "energy_above_hull_meV_per_atom": 253, "cohesive_energy_eV_per_atom": 5.13, "band_gap_eV": 2.9, "gap_is_direct": true, "least_direct_gap_eV": 2.9, "density_g_per_cm3": 1.62, "volume_Å3_per_atom": 9.18, "magnetic_order": "none", "covalent_groups_of_non_metals_per_formula_unit": {"C17H13F4NO": 1}, "dimensions_of_bonding": 0, "is_polar": false, "nearest_neighbours_Å": {"C–H": 1.08, "C–N": 1.28, "C–F": 1.35, "C–O": 1.35, "C–C": 1.38}, "neighbours": {"C1": "3 H at 1.09 Å and 1 C at 1.52 Å", "C2, C4, C5, C7, C11, C13, C14 and C15": "1 H at 1.08 Å and 2 C at 1.38 to 1.40 Å (C–C–C 118 to 121°)", "C3": "1 F at 1.35 Å and 2 C at 1.38 Å", "C6 and C10": "3 C at 1.39 to 1.51 Å", "C8": "1 O at 1.46 Å and 3 C (1 at 1.51, 1 at 1.52 and 1 at 1.54 Å)", "C9": "1 N at 1.28 Å, 1 O at 1.35 Å and 1 C at 1.47 Å", "C12": "1 N at 1.39 Å and 2 C at 1.40 Å", "C16": "3 F (1 at 1.35 and 2 at 1.36 Å) and 1 C at 1.50 Å", "C17": "2 H at 1.09 Å (107° apart) and 2 C at 1.50 and 1.54 Å (C–C–C 117°)", "H1, H2, H3, H4, H5, H6, H7, H8, H9, H10, H11, H12 and H13": "1 C at 1.08 to 1.09 Å", "O": "2 C at 1.35 and 1.46 Å (122° apart)", "N": "2 C at 1.28 and 1.39 Å (118° apart)", "F1, F2, F3 and F4": "1 C at 1.35 to 1.36 Å"}, "lowest_mixture_of_other_formulas": [{"formula": "C", "share_of_atoms": 0.444}, {"formula": "NH4(HF)3F", "space_group": "R3c", "share_of_atoms": 0.167, "formation_energy_eV_per_atom": -1.365, "structure_is_from": "the Materials Project"}, {"formula": "CH4", "space_group": "I-43m", "share_of_atoms": 0.139, "formation_energy_eV_per_atom": -0.258, "structure_is_from": "the Materials Project"}, {"formula": "(H3O)F", "space_group": "Pnma", "share_of_atoms": 0.139, "formation_energy_eV_per_atom": -1.363, "structure_is_from": "the Materials Project"}, {"formula": "NH4HF2", "space_group": "Pmna", "share_of_atoms": 0.111, "formation_energy_eV_per_atom": -1.183, "structure_is_from": "the Materials Project"}], "energy_above_that_mixture_meV_per_atom": 253}, "structure": {"cell": {"a": 6.909, "b": 9.869, "c": 10.273, "alpha": 74.52, "beta": 87.88, "gamma": 78.48}, "sites": [["C", "2i", 0.0322, 0.0348, 0.307], ["C", "2i", 0.1374, 0.5271, 0.814], ["C", "2i", 0.1457, 0.5264, 0.6795], ["C", "2i", 0.1594, 0.3966, 0.9108], ["C", "2i", 0.1761, 0.4016, 0.6379], ["C", "2i", 0.1886, 0.2681, 0.8731], ["C", "2i", 0.1973, 0.2722, 0.736], ["C", "2i", 0.2147, 0.0234, 0.2202], ["C", "2i", 0.2104, 0.1299, 0.9755], ["C", "2i", 0.2587, 0.8827, 0.182], ["C", "2i", 0.2862, 0.7527, 0.2803], ["C", "2i", 0.2774, 0.8838, 0.0456], ["C", "2i", 0.3287, 0.6237, 0.2446], ["C", "2i", 0.3184, 0.7538, 0.0103], ["C", "2i", 0.3432, 0.6245, 0.1092], ["C", "2i", 0.3871, 0.1653, 0.3447], ["C", "2i", 0.4018, 0.0393, 0.2864], ["H", "2i", -0.0032, 0.139, 0.329], ["H", "2i", 0.0918, 0.9788, 0.7476], ["H", "2i", 0.0559, 0.9517, 0.4025], ["H", "2i", 0.1132, 0.6277, 0.8415], ["H", "2i", 0.1551, 0.3938, 0.0167], ["H", "2i", 0.1807, 0.4063, 0.5314], ["H", "2i", 0.2189, 0.1729, 0.7067], ["H", "2i", 0.2752, 0.7509, 0.3862], ["H", "2i", 0.3511, 0.523, 0.3224], ["H", "2i", 0.3313, 0.7568, 0.904], ["H", "2i", 0.3761, 0.5241, 0.081], ["H", "2i", 0.4488, 0.9437, 0.3694], ["H", "2i", 0.5202, 0.0428, 0.2125], ["O", "2i", 0.1686, 0.1448, 0.1005], ["N", "2i", 0.2605, 0.0107, 0.9431], ["F", "2i", 0.1223, 0.6533, 0.5845], ["F", "2i", 0.2825, 0.1519, 0.4602], ["F", "2i", 0.3036, 0.292, 0.2607], ["F", "2i", 0.4307, 0.8208, 0.6225]], "relaxed_in": "r²SCAN+rVV10", "before_relaxation": {"source": "a measured one from the Crystallography Open Database", "space_group": "P-1", "cell": {"a": 7.342, "b": 10.065, "c": 10.398, "alpha": 75.01, "beta": 89.02, "gamma": 78.73}, "sites": [["C", "2i", 0.0453, 0.0415, 0.3037], ["C", "2i", 0.1469, 0.5152, 0.8172], ["C", "2i", 0.1609, 0.5133, 0.6866], ["C", "2i", 0.1638, 0.389, 0.9123], ["C", "2i", 0.1904, 0.3918, 0.6468], ["C", "2i", 0.1935, 0.2633, 0.8766], ["C", "2i", 0.2068, 0.2662, 0.7424], ["C", "2i", 0.2133, 0.0269, 0.2181], ["C", "2i", 0.2133, 0.1275, 0.9775], ["C", "2i", 0.2509, 0.8877, 0.1816], ["C", "2i", 0.2681, 0.761, 0.2776], ["C", "2i", 0.2768, 0.8866, 0.0494], ["C", "2i", 0.3095, 0.6352, 0.243], ["C", "2i", 0.3162, 0.7595, 0.0154], ["C", "2i", 0.3329, 0.6343, 0.1118], ["C", "2i", 0.3905, 0.1677, 0.333], ["C", "2i", 0.3935, 0.0427, 0.2794], ["H", "2i", 0.0197, 0.1355, 0.3188], ["H", "2i", 0.0627, 0.9723, 0.7417], ["H", "2i", 0.0701, 0.9709, 0.3894], ["H", "2i", 0.1262, 0.6013, 0.8419], ["H", "2i", 0.1548, 0.3883, 0.0037], ["H", "2i", 0.1995, 0.394, 0.555], ["H", "2i", 0.2273, 0.1808, 0.7165], ["H", "2i", 0.2511, 0.7607, 0.3685], ["H", "2i", 0.3219, 0.5491, 0.31], ["H", "2i", 0.3317, 0.7589, 0.9246], ["H", "2i", 0.3604, 0.5479, 0.0877], ["H", "2i", 0.4358, 0.9575, 0.3529], ["H", "2i", 0.4888, 0.0437, 0.2108], ["O", "2i", 0.1645, 0.1431, 0.0991], ["N", "2i", 0.2657, 0.0115, 0.9476], ["F", "2i", 0.1436, 0.6374, 0.5925], ["F", "2i", 0.2956, 0.1607, 0.4449], ["F", "2i", 0.3197, 0.2883, 0.2506], ["F", "2i", 0.439, 0.8263, 0.6318]]}}, "measured": ["Measured at an unlisted temperature: a = 7.342 Å, b = 10.065 Å, c = 10.398 Å, α = 75.01°, β = 89.02° and γ = 78.73° (Jana et al., Organic & biomolecular chemistry, 2015; COD 7154572). The relaxed volume is 9.1% smaller. In the measured cell, the relaxed fractional coordinates put every atom but H within 0.21 Å of its measured place, and every H within 0.31 Å. A measured place of H is often rough, above all where it was found with X-rays, which hardly see H and put it too near the atom that it is bonded to. One C atom's 3 nearest F in the measured crystal lie at a mean of 1.32 Å, and in the relaxed one the same atoms lie at a mean of 1.35 Å. Either the calculation or the measurement may be at fault, since published coordinates are often much less sure than the cell."], "notes_on_the_results": {"notes": ["DFT reaches this structure both by itself and after a learned potential has taken the relaxation's first steps. No distortion of lower symmetry was looked for, except any that an order of spins or orbitals brings, so the crystal may be unstable against one.", "Its volume ends 9% smaller than in the measured structure from which it began. The calculation leaves out thermal and zero-point expansion.", "The strongest bonds, judged by their lengths, form separate C₁₇H₁₃ONF₄ groups, and the shortest contact between those is H–H at 2.20 Å. Between atoms other than H it is F–F at 3.03 Å.", "No moments survive from a start with parallel spins.", "The band gap is direct, at the zone-boundary point k = (0, 0, 0.5). The valence bands are as high at the zone-boundary point k = (0, 0.5, 0.5), to within 0.01 eV. The conduction bands are as low at a point near k = (0.17, −0.12, 0.25), to within 0.01 eV. Here k is in the reciprocal axes of the conventional cell."]}, "run_times": {"relaxation_and_ground_state": ["The learned potential PET-MAD, first guess at the structure, which DFT may not use (72 atoms): 34 s on 4 vCPUs (Intel Xeon).", "r²SCAN+rVV10 single point, 2 runs (72 atoms, 12 k-points, spin-polarised): 26 to 28 s each on 16 vCPUs (Intel Xeon).", "r²SCAN+rVV10 relaxation, 5 runs (72 atoms): from 25 s (18 k-points, 2 steps) to 74 s (12 k-points, 16 steps) on 16 vCPUs (Intel Xeon), summing to 3.6 min.", "r²SCAN+rVV10 single point with band energies, 2 runs (72 atoms, 18 k-points): 34 s (bands at 30 k-points) and 44 s (bands at 78 k-points) on 16 vCPUs (Intel Xeon).", "Together these used 95 vCPU-minutes."]}}